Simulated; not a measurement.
{"formula": "Sr2Ag2Sn", "space_group": "C2/c", "property": "Mössbauer parameters", "of": {"nucleus": "119Sn"}, "method": {"name": "r²SCAN", "program": "dft", "known_error": "In our tests its isomer shifts missed 27 measured ones by 0.12 mm/s on average, and its splittings were typically a quarter off, and too large for tin(II)."}, "notes": ["The parameters are for atoms at rest. Velocities are for the γ ray of 23.87 keV. The splitting has the sign of eQVzz, for the excited level's tabulated quadrupole moment Q of −132 mb (Stone, IAEA, INDC(NDS)-0833, 2021).", "The isomer shift is against CaSnO₃ or SnO₂, from the density at the nucleus by a straight line that is fitted to the measured shifts of 27 sites. How well it ranks similar crystals hasn't been tested.", "Spin–orbit coupling is left out, which can move the gradients at and beside Sn. In our tests it moved some heavy elements' by next to nothing, and Bi's in Bi₂Se₃ by over half."], "values": {"sites": {"Sn": {"isomer_shift_mm_per_s": 1.8, "quadrupole_splitting_mm_per_s": -0.31, "Vzz_1e21_V_per_m2": 3.68, "asymmetry": 0.33, "Vzz_axis": "at 54° to its shortest bond (to Ag)"}}}, "structure": {"cell": {"a": 10.635, "b": 6.08, "c": 8.901, "beta": 104.94}, "sites": [["Sr", "8f", 0.1506, 0.1449, 0.1507], ["Ag", "8f", 0.1357, 0.3661, 0.4955], ["Sn", "4e", 0, 0.6692, 0.25]], "relaxed_in": "r²SCAN", "starting_structure": "a calculated one from the Open Quantum Materials Database"}, "ground_state": {"method": "r²SCAN", "program": "dft", "energy_above_hull_meV_per_atom": 10, "magnetic_order": "none"}, "notes_on_the_results": {"notes": ["By Löwdin's projections, Sn's valence shell holds 1.39 s and 3.38 p electrons, of which the p orbital along the axis of Vzz holds 1.11 electrons, and the two across it 1.13 each on average. These counts move charge from anions to cations, so they compare only between sites with like neighbours, and to about 0.03 electron. In our tests an imbalance of under 0.2 electron followed the gradient poorly. In a few test crystals an s electron was worth about +3.6 mm/s of shift, and a p electron −0.4."]}, "run_times": {"this_property": ["r²SCAN single point with electric field gradients, 2 runs (10 atoms): 20 s (756 k-points) and 37 s (1,568 k-points) on 16 vCPUs (AMD EPYC).", "r²SCAN single point (10 atoms, 320 k-points): 16 s on 16 vCPUs (AMD EPYC).", "Together these used 19 vCPU-minutes."]}}